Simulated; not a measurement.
{"defect": "Ti in place of Zr", "place": "10.7 Å from the electrode's outer plane at interface 1, in the monoclinic ZrO₂", "stack": "monoclinic ZrO₂(010) between TiN(001) electrodes with 5.5 more O per nm²", "series": ["Ti in place of the oxide's cation, in a stack of monoclinic ZrO₂(010) between TiN(001) electrodes with 5.5 more O per nm², by its depth", "Impurities in place of the oxide's cation in the middle of the oxide, in a stack of monoclinic ZrO₂(010) between TiN(001) electrodes with 5.5 more O per nm², by the element", "Ti in place of the oxide's cation in the middle of the oxide, for monoclinic ZrO₂ between electrodes, by the electrode"], "model": "The clean cell has 300 atoms and an area of 108 Å², with sides of 10.7 and 10.8 Å. It repeats the electrode and the oxide with no vacuum, so it's a shorted capacitor with two interfaces, whose outer planes of metal are 22.0 Å apart. The electrode is 5 atomic planes of rock-salt TiN(001). It's strained by +3.3% and −2.3% in the plane, to fit the oxide, which has r²SCAN's lattice. The oxide has 6 O atoms beyond its formula for each interface. From interface 1 to 2, its planes of 8 cations have 14, 16, 16, 16, 16, 16, 16 and 14 O atoms before, between and after them. The learned potential PET-MAD annealed its faces from 2200 K, with springs that kept the electrode whole and the layers from mixing. r²SCAN took the lowest of 3 such stacks, tried 14 local disturbances on it (none of the last round lowered it by over 0.06 eV), and relaxed its atoms and period. It is one model, and a real interface has many structures.", "method": "Plane-wave PAW DFT, with waves that fade out about a cutoff of 510 eV and end at 561, a shifted 2×2×1 k-mesh and 0.2 eV of Gaussian smearing, extrapolated to none. The meta-GGA r²SCAN and the screened hybrid HSE06 each relaxed all the atoms, and the meta-GGA LAK is a single point on r²SCAN's structures. Each functional's last run had a search for lower electronic states, and a free spin unless a note says otherwise. A hybrid gives the oxide the widest gap of these, and is the least suited to the metal. The learned potential PET-MAD relaxed 14 starts at this site. r²SCAN relaxed 3 of the resulting forms, and then the lowest with its ions moved as for a higher and a lower charge. HSE06 began from r²SCAN's lowest, from any near rival of another charge, and with those moves if a level lay near the Fermi level. Before r²SCAN's lowest form was chosen, another learned potential relaxed 64 distortions of the best so far, which gave no new form to try. The lattice is the clean stack's. Every formation energy includes r²SCAN's step to a 4×4×1 mesh, which is −0.00 eV. The oxide's band edges are its bulk's in the same functional, lined up by the potential at its inner atoms. The cell is neutral, so any charge on the defect comes from the electrodes, whose Fermi level sets it. Every value is for this cell's 9.2 × 10¹³ defects per cm², with no correction to a lone defect. Inside the oxide that density favours smaller charges, lowers a positive defect's levels and raises a negative one's. No value has vibrations or temperature.", "known_errors": "Against 10 measured barriers for electrons, in stacks with stoichiometric interfaces, HSE06 was 1.34 eV off on average (42% of their size), mostly too low. That failed our check, as it did no better between like cases than predicting no change. Against 8 measured barriers for electrons, in stacks with oxidised interfaces, HSE06 was 0.80 eV off on average (25% of their size), mostly too low. That failed our check, as it did no better between like cases than predicting no change. A defect's shift of the barrier had the measured sign in 9 of 9 cases in HSE06, as a median over sites, though 7 of those medians were under 0.1 eV. No formation energy or size of a shift was checked. Where this model's barriers differ from a real gate's, a defect inside the oxide can take another charge there, and its energy differs by about its charge times that. In r²SCAN, doubling the cell's area (at one k-point) lowered the formation energies of charged defects inside the oxide by 0.07 to 0.21 eV in HfO₂ (four cases, averaging 3.5% of their mean size) and by 0.4 to 0.5 eV in SiO₂ (three, 23%). It moved two in amorphous Al₂O₃ by −0.1 and +0.7 eV, the second of which had rebuilt the small cell's glass, and two at an interface by up to 0.06 eV. A harder search, from other random starts, agreed within 0.02 eV in 22 of 23 sampled cases, and lowered one O vacancy in a glass by 1.4 eV (23%). Both used only PET-MAD. Further starts from another learned potential lowered 5 of 50 cases by over 0.1 eV, by a median of 0.4 eV (19%) and up to 4.8, and the method says whether this case had those. No search annealed, so a lower form can still be missed, above all in a glass.", "conventions": "A formation energy exchanges atoms with hcp Ti and hcp Zr. A solid element has its r²SCAN structure and no spin, and a hybrid's energy for a metal is a doubtful zero. Edges and peaks count from the Fermi level, and the near atoms' places from the defect, with z rising through the oxide from interface 1 to 2. The barrier runs from the Fermi level to the oxide's conduction edge, and HSE06's is for its own relaxed stack. The bands' shift fades towards a far electrode because the two are shorted. A peak is one in the density of Kohn–Sham states on the oxide's atoms near the defect, between −5 and +2.8 eV, and isn't a charge transition level. An orbital of both spins that lay wholly on those atoms would count as two states. The defect's charge state counts from the clean site, and is inferred from the count of electrons, the spin and the electrode's gain of Bader electrons, where those agree. Other charge states are given if they were found within 0.7 eV in r²SCAN, or 0.35 in HSE06. The electrode's gain is a tenth to four fifths of the charge, since the oxide's polarisation offsets part of it, and its outer layer can take part.", "the_site_in_the_clean_stack_in_r²SCAN": [{"atom": "Zr202", "bonds_angstrom": ["O 2.04", "O 2.07", "O 2.15", "O 2.16", "O 2.17", "O 2.26", "O 2.26"], "bader_charge": 2.69}], "formation_energy_eV": {"HSE06": 1.72, "LAK": 1.47, "r²SCAN": 1.68}, "inferred_charge_state": {"HSE06": "0", "LAK": "0", "r²SCAN": "0"}, "other_charge_states_found_eV_higher": {"HSE06": {"−1": 0.23}}, "electron_barrier_of_the_clean_interface_eV": {"HSE06": 1.65, "LAK": 1.42, "r²SCAN": 1.39}, "agreement_of_the_functionals": {"formation_energy": "the same sign in all, with a spread of 0.25 eV, or 15% of its mean size"}, "relaxed_structure": {"HSE06": {"bonds_angstrom": {"Ti301": {"O186": 1.84, "O210": 1.9, "O198": 1.99, "O192": 2.1, "O214": 2.1, "O218": 2.35, "O196": 2.47}}, "largest_move_of_a_host_atom_angstrom": {"within 5 Å": 0.15, "beyond": 0.04}, "near_atoms_angstrom": {"Ti301": [0.0, 0.0, 0.0], "O186": [0.93, -0.88, -1.32], "O210": [-0.02, -1.52, 1.14], "O198": [-1.63, -0.93, -0.65], "O192": [-1.11, 1.44, -1.05], "O214": [1.22, 0.98, 1.4], "O218": [-1.4, 1.02, 1.59], "O196": [1.54, 1.59, -1.1], "Zr206": [-1.75, -2.66, 0.47], "Zr181": [-2.61, 0.15, -2.12], "Zr182": [2.69, 0.17, -2.12], "Zr228": [0.07, 2.36, 2.58], "Zr180": [0.1, 2.41, -2.55], "Zr207": [-2.57, 2.4, 0.48], "O222": [2.63, -1.61, 1.94], "Zr208": [2.71, 2.41, 0.45], "O221": [-2.7, -1.61, 1.93]}}, "r²SCAN": {"bonds_angstrom": {"Ti301": {"O186": 1.86, "O210": 1.92, "O198": 2.02, "O214": 2.09, "O192": 2.11, "O218": 2.32, "O196": 2.39}}, "largest_move_of_a_host_atom_angstrom": {"within 5 Å": 0.13, "beyond": 0.04}}}, "other_minima_without_the_electronic_search": {"HSE06": [{"eV_higher": 0.23, "bonded_to": "seven O", "spin_in_the_oxide_muB": 1.0}]}, "electrons": {"HSE06": {"oxide_edges_nearest_the_defect_in_the_clean_stack_eV": {"valence": -3.52, "conduction": 1.69}, "those_edges_as_the_layer_of_defects_shifts_them_eV": {"valence": -3.52, "conduction": 1.69}, "peaks_that_it_adds_in_that_gap": [{"eV": 1.4, "state": "empty", "states_on_the_near_atoms": 5.3, "mostly_on": ["Ti301"]}], "bader_electrons_gained_by_the_electrode": -0.02, "bader_charges": {"Ti301": 2.43, "O186": -1.26, "O210": -1.28, "O198": -1.29, "O192": -1.37, "O214": -1.37, "O218": -1.37}, "their_changes_from_the_clean_stack": {"O186": 0.08, "O210": 0.06, "O198": 0.05, "O192": 0.02, "O214": 0.02, "O218": 0.02}, "spin_on_the_near_atoms_muB": 0.0, "shift_of_the_oxide's_bands_eV_by_distance_from_that_interface": {"4 Å": -0.01, "7 Å": -0.02, "11 Å": 0.0, "15 Å": 0.0, "18 Å": 0.0}}, "LAK": {"oxide_edges_nearest_the_defect_in_the_clean_stack_eV": {"valence": -2.8, "conduction": 1.48}, "those_edges_as_the_layer_of_defects_shifts_them_eV": {"valence": -2.8, "conduction": 1.49}, "peaks_that_it_adds_in_that_gap": [{"eV": 0.83, "state": "empty", "states_on_the_near_atoms": 3.7, "mostly_on": ["Ti301"]}], "bader_electrons_gained_by_the_electrode": -0.01, "bader_charges": {"Ti301": 2.4, "O186": -1.26, "O210": -1.27, "O198": -1.29, "O214": -1.35, "O192": -1.36, "O218": -1.36}, "their_changes_from_the_clean_stack": {"O186": 0.08, "O210": 0.07, "O198": 0.05, "O214": 0.03, "O192": 0.03, "O218": 0.03}, "spin_on_the_near_atoms_muB": 0.0, "shift_of_the_oxide's_bands_eV_by_distance_from_that_interface": {"4 Å": -0.01, "7 Å": -0.02, "11 Å": 0.0, "15 Å": 0.01, "18 Å": 0.0}}, "r²SCAN": {"oxide_edges_nearest_the_defect_in_the_clean_stack_eV": {"valence": -2.7, "conduction": 1.45}, "those_edges_as_the_layer_of_defects_shifts_them_eV": {"valence": -2.7, "conduction": 1.46}, "peaks_that_it_adds_in_that_gap": [{"eV": 0.82, "state": "empty", "states_on_the_near_atoms": 3.7, "mostly_on": ["Ti301"]}], "bader_electrons_gained_by_the_electrode": -0.01, "bader_charges": {"Ti301": 2.35, "O186": -1.23, "O210": -1.25, "O198": -1.27, "O214": -1.33, "O192": -1.34, "O218": -1.34}, "their_changes_from_the_clean_stack": {"O186": 0.08, "O210": 0.07, "O198": 0.05, "O214": 0.03, "O192": 0.03, "O218": 0.03}, "spin_on_the_near_atoms_muB": 0.0, "shift_of_the_oxide's_bands_eV_by_distance_from_that_interface": {"4 Å": -0.01, "7 Å": -0.02, "11 Å": 0.0, "15 Å": 0.01, "18 Å": 0.0}}}, "run_times": ["search of the defect's forms with the learned potential PET-MAD (300 atoms): 130 s on 16 vCPUs (Intel Xeon).", "relaxation with r²SCAN (300 atoms): 106 s on 16 vCPUs (AMD EPYC).", "single point with r²SCAN, 4 runs (300 atoms): 220 to 1,134 s each on 32 vCPUs (AMD EPYC, AMD EPYC 9755).", "relaxation with r²SCAN, 5 runs (300 atoms): 519 to 1,606 s each on 32 vCPUs (AMD EPYC 9755, Intel Xeon).", "relaxations with a learned potential, and not DFT (300 atoms): 13 s on one shared H100.", "single point with HSE06 (300 atoms): 459 s on one H200.", "relaxation with HSE06 (300 atoms): 44 s on one H200.", "single point with HSE06, 3 runs (300 atoms): 232 to 263 s each on one H100.", "relaxation with HSE06, 2 runs (300 atoms): 2,758 to 5,612 s each on 60 vCPUs (AMD EPYC).", "relaxation with HSE06 (300 atoms): 88 s on one H100.", "single point with LAK, 2 runs (300 atoms): 577 to 1,065 s each on 32 vCPUs (AMD EPYC, AMD EPYC 9755)."]}